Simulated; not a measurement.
{"formula": "BeSiAsP", "space_group": "Cc", "property": "point defect", "of": {"defect": "Si on Be's site"}, "method": {"name": "r²SCAN supercell at one k-point, searched from several starting structures in PBEsol, corrected for its size, and set against HSE06's band edges", "program": "VASP 6.6.1, with our DFT code for the band edges and the permittivity, and pydefect 0.10.1 for the correction", "known_error": "This sort of defect wasn't checked systematically, but donors' levels deeper than 0.1 eV were 0.4 eV from measured ones on average, and anion vacancies' 0.6 eV; formation energies were 0.5 eV off for Schottky and Frenkel pairs, nearly all in halides, and a like calculation of neutral oxygen vacancies was 0.8 eV off."}, "notes": ["Charges from +2 to 0 were calculated, in a supercell of 48 atoms whose images lie 9.8 Å apart. There, at one mean-value k-point, away from Γ, VASP relaxed nine defect structures with PBEsol, and then, with r²SCAN, the best at each charge that the defect held. A relaxation stops, often at its first step in the second functional, once it is predicted to gain under 4 meV more in the first or 8 meV in the second, and that gain is counted. One that runs out of steps may have up to 50 meV left. The size correction (after Kumagai and Oba) uses a static permittivity of 10.1 to 10.5 by axis.", "Only the nearest neighbours are listed, so longer bonds may be left out.", "The remaining notes are on the crystal's structure and ground state.", "The gap in r²SCAN is typically 20 to 30% too narrow, by our tests."], "caution": "Some of these results are doubtful; see the notes after them.", "structure": {"cell": {"a": 7.39, "b": 7.39, "c": 6.372, "beta": 125.22}, "sites": [["Be", "4a", 0, 0.133, 0], ["Si", "4a", 0.0134, 0.3807, 0.4999], ["As", "4a", 0.1241, 0.1164, 0.7501], ["P", "4a", 0.1392, 0.3685, 0.2499]], "relaxed_in": "r²SCAN", "starting_structure": "a calculated one from the Open Quantum Materials Database"}, "values": {"host_band_gap_eV": 1.71, "stable_charges": [2, 1, 0], "further_charges_may_be_stable": true, "transition_levels": [{"charges": "+2/+1", "above_valence_band_eV": 1.36, "below_conduction_band_eV": 0.35}, {"charges": "+1/0", "above_valence_band_eV": 1.67, "below_conduction_band_eV": 0.04}], "formation_energy_with_fermi_level_at_valence_band_top_eV": {"+2": -0.61, "+1": 0.76, "0": 2.43}, "formation_energy_with_fermi_level_in_mid_gap_eV": 1.1, "growth_for_these_energies": {"favours_the_defect": "most", "chemical_potentials_from_elements_at_0_K_eV": {"Si": 0.0, "Be": -0.69}, "in_equilibrium_with": ["solid BeSiP₂ from the Materials Project", "solid SiAs (structure by analogy)"]}, "opposite_growth": {"chemical_potentials_from_elements_at_0_K_eV": {"Si": -0.47, "Be": -0.16}, "in_equilibrium_with": ["solid BeAs₂ (structure by analogy)", "solid Be₃P₂ (structure by analogy)"], "adds_to_formation_energy_eV": 1.0}, "unpaired_electrons": {"+2": 0, "+1": 1, "0": 0}}, "ground_state": {"method": "r²SCAN", "program": "our DFT code", "energy_above_hull_meV_per_atom": 4, "magnetic_order": "none"}, "notes_on_the_results": {"notes": ["Aligned by the mean electrostatic potential, HSE06's valence-band top lies 0.28 eV below r²SCAN's, and its conduction-band bottom 0.08 eV above r²SCAN's, whose gap is 1.35 eV with the supercell's settings. Unless it is said below, a deep level stays put while those edges move, so its depth changes by that edge's shift.", "At a charge of +1 the electron has a wide orbital made of the band's own states, so that electron's energy is counted from the conduction-band bottom, and moves with it from r²SCAN to HSE06.", "At a charge of +2, it has 2 P at 2.26 Å and 2 As at 2.35 Å, where Be had 2 P at 2.18 Å and 2 As at 2.25 Å. At a charge of +1, with one unpaired electron and 32% of the atoms' spin on one Si and one As, it has 2 P at 2.26 Å and 2 As at 2.36 Å, where Be had 2 P at 2.18 Å and 2 As at 2.25 Å. At a charge of 0, it has 2 P at 2.27 Å and 1 As at 2.35 Å, where Be had 2 P at 2.18 Å and 2 As at 2.25 Å (of which 1 As is now 2.97 Å away), and lies 0.8 Å off the site.", "These energies put the crystal 4 meV per atom above its competing phases of other formulas, which is within the functional's error, so it is taken as level with them, which narrows the chemical potentials' range or fixes them.", "The following capture's numbers are only for information, and aren't settled, since a carrier has a wide orbital, which so small a cell confines. At a charge of +1 the defect can capture a hole from the valence-band top, which frees 1.36 eV. The atoms then move, by 1.3 amu^½ Å in mass-weighted distance, and give 0.15 eV to phonons, so the emission peaks at 1.21 eV. Of that relaxation, 0.03 eV is the correction for the cell's size, mostly for the ions' polarisation beyond it. The motion and its forces are only those within the cell. By the forces that set off that motion, the phonons' mean energy is 42 meV, and so the Huang–Rhys factor is 3.6. That makes the band 0.19 eV wide at half its height in the cold, and 0.23 eV at 300 K. The two states' parabolas cross 2.4 eV up, which is the classical barrier to capture without light. Any error in HSE06's gap passes into these energies.", "No run was made at a negative charge, since the search stops where PBEsol shows no level of the defect's own for more electrons, so such a state isn't ruled out.", "With the Fermi level less than 0.30 eV above the valence-band top its energy is below zero, so it would form until it had pushed the Fermi level back."]}, "run_times": {"this_property": ["Our DFT code, r²SCAN single point (8 atoms, 75 k-points): 9 s on 4 vCPUs (AMD EPYC).", "Our DFT code, HSE06 single point with band energies, 2 runs (8 atoms, 5×5×5 k-mesh): 47 s (bands at 1 k-point) and 58 s (bands at 2 k-points) on 16 vCPUs (AMD EPYC).", "Our DFT code, r²SCAN single point with band energies (8 atoms, 128 k-points, bands at 4 k-points): 12 s on 4 vCPUs (AMD EPYC).", "Our DFT code, r²SCAN DFPT Γ-point phonons, permittivity and Born charges with their ground state (8 atoms, 147 k-points, 686-point k-mesh for the density and further k-points of its own for the field's response): 75 s on 16 vCPUs (AMD EPYC).", "pydefect, finite-size charge corrections, 8 runs: 2 to 3 s each on 4 vCPUs, summing to 18 s.", "Its runs, timed or not, include those on the perfect crystal, and any on an element, but not those behind its hull of competing phases."]}}